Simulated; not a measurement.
{"formula": "Mg2Ti", "space_group": "P-3m1", "property": "electric field gradients and quadrupole couplings", "method": {"name": "r²SCAN", "program": "dft", "known_error": "In our tests on 74 crystals, none a known magnet or with a U, 83 quadrupole couplings lay typically 10% from the measured ones, but small ones can be far off, and in four salts with nearly degenerate d orbitals Fe's Mössbauer splittings were mostly 1.6 to 3 times too large."}, "notes": ["The gradients are for atoms at rest. Vzz is the tensor's principal value of largest size. A coupling is the size of eQVzz/h, for the isotope's tabulated quadrupole moment Q (Stone, IAEA, INDC(NDS)-0833, 2021). A site's number counts its element's sites in the structure's order.", "The gradients are those of the magnetic state, whose order, uneven filling of the orbitals or slight distortion can give a site a gradient or an asymmetry that the structure's symmetry forbids. Where it makes a site's atoms differ, the largest is given. An NQR line leaves out the hyperfine field of that order, which would split it."], "caution": "Some of these results are doubtful; see the notes after them.", "structure": {"cell": {"a": 3.071, "c": 14.984}, "sites": [["Mg", "2d", "1/3", "2/3", 0.0869], ["Mg", "2d", "1/3", "2/3", 0.739], ["Ti", "2d", "1/3", "2/3", 0.4281]], "relaxed_in": "r²SCAN", "starting_structure": "a calculated one from the Open Quantum Materials Database"}, "values": {"sites": {"Mg1": {"Vzz_1e21_V_per_m2": -0.12, "asymmetry": 0.0, "isotope": "25Mg", "quadrupole_coupling_size_MHz": 0.563, "highest_NQR_line_MHz": 0.169}, "Mg2": {"Vzz_1e21_V_per_m2": -0.68, "asymmetry": 0.0, "isotope": "25Mg", "quadrupole_coupling_size_MHz": 3.28, "highest_NQR_line_MHz": 0.985}, "Ti": {"Vzz_1e21_V_per_m2": 3.59, "asymmetry": 0.0, "Vzz_axis": "along c", "isotope": "49Ti", "quadrupole_coupling_size_MHz": 21.4, "highest_NQR_line_MHz": 4.59}}}, "ground_state": {"method": "r²SCAN", "program": "dft", "energy_above_hull_meV_per_atom": 55, "magnetic_order": "antiferromagnetic", "kind_of_order_is_decided_in_this_method": false}, "notes_on_the_results": {"notes": ["At Mg1 and Mg2, a coarser mesh of k-points may change the gradient by up to a quarter, or by 0.04 × 10²¹ V/m² where it is small.", "The remaining notes are on the crystal's structure and ground state.", "Learned potentials relaxed some other structures of this formula and put them higher, and DFT didn't calculate them, so one may still be lower.", "The magnetic order is undecided, since the lowest states are too close to rank with confidence. Only some starts reach its moments, and DFT often gives such a metal moments that the real one lacks, so this one's may not be real."]}, "run_times": {"this_property": ["r²SCAN single point with electric field gradients, 2 runs (6 atoms, spin-polarised): 76 s (1,764 k-points) and 1.7 min (3,528 k-points) on 16 vCPUs (AMD EPYC)."]}}